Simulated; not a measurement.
{"formula": "AlPSe2S2", "space_group": "P222", "property": "second-order optical susceptibility", "method": {"name": "r²SCAN perturbation theory to third order, for the electrons at low frequency with the ions held, on the structure from r²SCAN+rVV10", "program": "The DFT code, with our own scripts for the figures over directions", "known_error": "In our tests on 17 crystals with gaps over 1.5 eV in r²SCAN, a main entry was typically 15% from the one measured with infrared light and at worst 3 times it, in NaNO₂, and small entries were far rougher."}, "notes": ["The response has local fields but no excitons, and keeps r²SCAN's own gap, which is about 1.8 eV on its k-mesh, though a mesh can miss the band edges.", "d is half of χ⁽²⁾, in Voigt's notation with x, y and z along a, b and c. Symmetry, and Kleinman's at low frequency, gives the entries that aren't listed, and all change sign in the inverted crystal.", "A powder's d is Kurtz and Perry's root mean square over orientations, which ignores phase matching. The largest d is a size, without its sign.", "Miller's ratio is the powder's d over the cube of the mean linear susceptibility.", "The remaining notes are on the crystal's structure and ground state.", "The gap in r²SCAN+rVV10 is typically 20 to 30% too narrow, by our tests."], "caution": "The crystal's structure or ground state is in some doubt; see the notes after the results.", "structure": {"cell": {"a": 5.672, "b": 5.939, "c": 9.637}, "sites": [["Al", "1a", 0, 0, 0], ["Al", "1f", 0.5, 0, 0.5], ["P", "1b", 0.5, 0, 0], ["P", "1h", 0.5, 0.5, 0.5], ["Se", "4u", 0.275, 0.2716, 0.3749], ["S", "4u", 0.2748, 0.1989, 0.8847]], "relaxed_in": "r²SCAN+rVV10", "starting_structure": "a calculated one, made by putting other elements into a structure from the Materials Project or the Crystallography Open Database and relaxing it with the learned potential PET-OMat"}, "values": {"powder_d_pm_per_V": 1.71, "largest_d_with_pump_and_harmonic_polarised_alike_pm_per_V": 2.33, "light_polarised_for_that_d": "at θ = 55° from z and φ = 45° from x", "d_pm_per_V": {"d14": -2.02}, "refractive_indices_for_light_polarised": {"along a": 2.067, "along b": 2.132, "along c": 2.005}, "miller_ratio_pm_per_V": 0.048}, "ground_state": {"method": "r²SCAN+rVV10", "program": "dft", "energy_above_hull_meV_per_atom": 35, "magnetic_order": "none"}, "notes_on_the_results": {"notes": ["The remaining notes are on the crystal's structure and ground state.", "The crystal's relaxation moved far from the starting structure."]}, "run_times": {"this_property": ["r²SCAN DFPT Raman tensors and χ⁽²⁾ with their ground state (12 atoms, 48 k-points, further k-points of its own for the field's response): 49 s on 16 vCPUs (AMD EPYC)."]}}